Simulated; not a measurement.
{"formula": "Mg6Rh5Au", "space_group": "Cmmm", "property": "electric field gradients and quadrupole couplings", "method": {"name": "r²SCAN", "program": "dft", "known_error": "These runs use's own PAW data, which differ from the ground state's."}, "notes": ["The gradients are for atoms at rest. Vzz is the tensor's principal value of largest size. A coupling is the size of eQVzz/h, for the isotope's tabulated quadrupole moment Q (Stone, IAEA, INDC(NDS)-0833, 2021). A site's number counts its element's sites in the structure's order.", "Spin–orbit coupling is left out, which can move the gradients at and beside Au. In our tests it moved some heavy elements' by next to nothing, and Bi's in Bi₂Se₃ by over half."], "caution": "Some of these results are doubtful; see the notes after them.", "structure": {"cell": {"a": 4.392, "b": 13.17, "c": 6.249}, "sites": [["Mg", "4k", 0, 0, 0.2403], ["Mg", "8n", 0, 0.3297, 0.2457], ["Rh", "2b", 0.5, 0, 0], ["Rh", "4i", 0, 0.1656, 0], ["Rh", "4j", 0, 0.1646, 0.5], ["Au", "2c", 0.5, 0, 0.5]], "relaxed_in": "r²SCAN", "starting_structure": "a calculated one from the Alexandria database"}, "values": {"sites": {"Mg1": {"Vzz_1e21_V_per_m2": 0.34, "asymmetry": 0.47, "isotope": "25Mg", "quadrupole_coupling_size_MHz": 1.64, "highest_NQR_line_MHz": 0.473}, "Mg2": {"Vzz_1e21_V_per_m2": 0.26, "asymmetry": 0.26, "isotope": "25Mg", "quadrupole_coupling_size_MHz": 1.25, "highest_NQR_line_MHz": 0.369}, "Rh1": {"Vzz_1e21_V_per_m2": 3.88, "asymmetry": 0.26}, "Rh2": {"Vzz_1e21_V_per_m2": 0.58, "asymmetry": 0.61}, "Rh3": {"Vzz_1e21_V_per_m2": -1.63, "asymmetry": 0.06}, "Au": {"Vzz_1e21_V_per_m2": -2.82, "asymmetry": 0.69, "Vzz_axis": "along a", "isotope": "197Au", "quadrupole_coupling_size_MHz": 37.3, "highest_NQR_line_MHz": 20.1}}}, "ground_state": {"method": "r²SCAN", "program": "dft", "energy_above_hull_meV_per_atom": 0, "magnetic_order": "none"}, "notes_on_the_results": {"notes": ["At Au, a coarser mesh of k-points changes the gradient by 18%.", "By Löwdin's projections in the DFT code, Au's d orbitals hold 9.79 electrons, and dxy + dx²−y² − (dxz + dyz)/2 − dz² is 0.00, with z along the axis of Vzz. These counts move charge from anions to cations, so they compare only between sites with like neighbours, and to about 0.03 electron. A positive imbalance makes Vzz more positive, but uneven p orbitals, which aren't counted, often outweigh it.", "The gradient at Au is less sure than the known error says. Those of linear gold(I) were 11 to 38% too small, and those of square-planar gold(III) up to 1.9 mm/s off, most of all where the measured one is near zero.", "At Mg1, Mg2, Rh1, Rh2 and Rh3, a coarser mesh of k-points may change the gradient by up to a quarter, or by 0.04 × 10²¹ V/m² where it is small."]}, "run_times": {"this_property": ["r²SCAN single point with electric field gradients (12 atoms, 1,050 k-points): 1.8 min on 4 vCPUs (Intel Xeon).", "r²SCAN single point with electric field gradients on a coarser k-mesh as a check (12 atoms, 480 k-points): 45 s on 4 vCPUs (Intel Xeon).", "r²SCAN single point (12 atoms, 480 k-points): 43 s on 4 vCPUs (AMD EPYC).", "Together these used 13 vCPU-minutes."]}}